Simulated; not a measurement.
{"formula": "AgPdAuF6", "space_group": "P4_2nm", "property": "band gap under pressure", "method": {"name": "r²SCAN, from cells of slightly less and more volume with the shape and atoms relaxed, at 0 K", "program": "dft", "known_error": "In our tests of r²SCAN on nine mostly stiff crystals without moments, the gap's dE/d ln V was on average 1.0 eV from the measured one and its dE/dP 7 meV per GPa, though a soft crystal's error per GPa can be many times that."}, "notes": ["The slopes leave out spin–orbit coupling, which can change them.", "The remaining notes are on the crystal's structure and ground state.", "r²SCAN puts Cu's and Ag's filled d levels too high, so such a compound's gap is typically 1 to 2 eV too narrow, and can close.", "With spin–orbit coupling a gap in r²SCAN is usually too narrow, so it needn't be nearer the real one than the gap without."], "caution": "Some of these results are doubtful; see the notes after them.", "values": {"gap_slope_with_pressure_meV_per_GPa": -9.4, "gap_slope_with_log_volume_eV": 0.57, "least_direct_gap_slope_with_log_volume_eV": 0.73, "hydrostatic_bulk_modulus_GPa": 60.6}, "structure": {"cell": {"a": 5.067, "c": 10.548}, "sites": [["Ag", "2a", 0, 0, 0], ["Pd", "2a", 0, 0, 0.3348], ["Au", "2a", 0, 0, 0.6713], ["F", "4c", 0.1831, 0.1831, 0.475], ["F", "4c", 0.1873, 0.1873, 0.1959], ["F", "4c", 0.2267, 0.2267, 0.8346]], "relaxed_in": "r²SCAN", "starting_structure": "a calculated one from the Alexandria database"}, "ground_state": {"method": "r²SCAN", "program": "dft", "energy_above_hull_meV_per_atom": 100, "band_gap_eV": 0.57, "band_gap_with_spin_orbit_eV": 0.46, "magnetic_order": "none"}, "notes_on_the_results": {"notes": ["With 2% less and more volume (steps of 0.02 in ln V), and the shape and atoms relaxed, the pressure changes by +1.28 and −1.14 GPa, which is a bulk modulus of 60.6 GPa. Each 1% of volume changes a by 0.60% and c by −0.20%.", "The r²SCAN gap changes by −10 meV when squeezed and by +13 meV when stretched, so dE/d ln V is 0.57 eV and dE/dP is −9.4 meV per GPa.", "The least direct gap changes by −14 meV when squeezed and by +15 meV when stretched, so its dE/d ln V is 0.73 eV and its dE/dP is −12.0 meV per GPa.", "Its elastic constants didn't settle whether the structure is mechanically stable, and these results are for it with its symmetry kept.", "A slope of under 1 eV in the volume is within the method's error, so even its sign is unsure."]}, "run_times": {"this_property": ["r²SCAN relaxation in a fixed cell, 7 runs (18 atoms, 144 k-points): from 13 s (2 steps) to 24 s (4 steps) on 16 vCPUs, summing to 2.1 min.", "r²SCAN single point with band energies, 3 runs (18 atoms, bands at 17 k-points): from 24 s (72 k-points) to 27 s (100 k-points) on 4 vCPUs (AMD EPYC), summing to 75 s.", "Together these used 38 vCPU-minutes."]}}